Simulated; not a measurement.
{"formula": "La2Ir4AsP3", "space_group": "P-4m2", "property": "relaxed structure and formation energy", "method": {"name": "r²SCAN", "program": "our DFT code", "known_error": "On compounds other than oxides and halides in our tests, it missed measured formation enthalpies by 0.06 eV per atom and volumes by 1.6% on average. Its competing phases and elements may have used any of our builds. Put on one zero, their energies agreed within 0.13 meV per atom in nine of ten, but about one magnetic run in fifty ended in another state."}, "notes": ["A learned potential took the relaxation's first steps, and DFT finished it. No distortion of lower symmetry was looked for, except any that an order of spins or orbitals brings, so the crystal may be unstable against one.", "The values with spin–orbit coupling rest on a further run, with no atom moved. All the others leave it out. In our tests on six compounds, our DFT code and VASP differed by 0.01 eV per atom on average in the coupling's effect on the formation energy.", "The hull is built from a list of measured and predicted phases of these elements, in the same method. Most of those were relaxed by a learned potential and then loosely by DFT, which in a few left the potential's cell as it was.", "In our tests the cohesive energies of 22 transition metals missed by 0.4 eV per atom on average, and a compound carries its elements' errors in proportion.", "The states at the Fermi level are averaged over about 0.1 eV.", "A label such as Ir1 counts that element's sites, in the structure's order.", "Our list of phases has no other structure of this formula, so none was compared."], "values": {"formation_energy_eV_per_atom": -1.043, "energy_above_hull_meV_per_atom": 62, "cohesive_energy_eV_per_atom": 5.98, "band_gap_eV": 0.0, "states_at_fermi_level_per_eV_per_atom": 0.41, "unenhanced_sommerfeld_coefficient_mJ_per_K2_per_mol_of_atoms": 0.97, "density_g_per_cm3": 11.6, "volume_Å3_per_atom": 17.39, "magnetic_order": "none", "formation_energy_with_spin_orbit_eV_per_atom": -1.03, "band_gap_with_spin_orbit_eV": 0.0, "states_at_fermi_level_with_spin_orbit_per_eV_per_atom": 0.49, "dimensions_of_bonding": 3, "is_polar": false, "nearest_neighbours_Å": {"Ir–P": 2.38, "Ir–As": 2.41, "La–As": 3.2}, "neighbours": {"La": "2 As at 3.20 Å, 6 P at 3.20 Å and 9 Ir (4 at 3.23, 4 at 3.25 and 1 at 3.56 Å) [1 more P at 3.81 Å]", "Ir1 and Ir2": "4 P at 2.50 Å, 4 Ir at 2.99 Å and 4 La at 3.25 Å [IrP₄ tetrahedron, angles 107 to 115°]", "Ir3": "3 P (1 at 2.38 and 2 at 2.41 Å), 2 As at 2.41 Å and 5 La (4 at 3.23 and 1 at 3.56 Å) [distorted IrP₃As₂ square pyramid]", "As": "4 Ir at 2.41 Å and 4 La at 3.20 Å", "P1": "4 Ir at 2.41 Å and 4 La at 3.20 Å", "P2": "5 Ir (1 at 2.38 and 4 at 2.50 Å) and 4 La at 3.20 Å"}, "lowest_mixture_of_other_formulas": [{"formula": "La4Ir8P7", "space_group": "P2_1/m", "share_of_atoms": 0.76, "formation_energy_eV_per_atom": -1.154, "structure_is_by_analogy": true}, {"formula": "IrAs2", "space_group": "P2_1/c", "share_of_atoms": 0.12, "formation_energy_eV_per_atom": -0.555, "structure_is_from": "the Materials Project"}, {"formula": "LaIr2P", "space_group": "P6_222", "share_of_atoms": 0.08, "formation_energy_eV_per_atom": -1.095, "structure_is_from": "our own calculations"}, {"formula": "LaAs", "space_group": "Fm-3m", "share_of_atoms": 0.04, "formation_energy_eV_per_atom": -1.838, "structure_is_from": "the Materials Project"}], "energy_above_that_mixture_meV_per_atom": 62}, "structure": {"cell": {"a": 4.223, "c": 9.75}, "sites": [["La", "2g", 0, 0.5, 0.254], ["Ir", "1a", 0, 0, 0], ["Ir", "1b", 0.5, 0.5, 0], ["Ir", "2g", 0, 0.5, 0.6187], ["As", "1c", 0.5, 0.5, 0.5], ["P", "1d", 0, 0, 0.5], ["P", "2g", 0, 0.5, 0.8628]], "relaxed_in": "r²SCAN", "before_relaxation": {"source": "a calculated one from the Alexandria database", "space_group": "P-4m2", "cell": {"a": 4.231, "c": 9.838}, "sites": [["La", "2g", 0, 0.5, 0.2529], ["Ir", "1a", 0, 0, 0], ["Ir", "1b", 0.5, 0.5, 0], ["Ir", "2g", 0, 0.5, 0.622], ["As", "1c", 0.5, 0.5, 0.5], ["P", "1d", 0, 0, 0.5], ["P", "2g", 0, 0.5, 0.863]]}}, "notes_on_the_results": {"notes": ["Through its 2 As and 6 P, La shares faces with 4 La and 5 Ir, edges with 4 La and 4 Ir, and corners with 4 La and 12 Ir. Through their 4 P, Ir1 and Ir2 each share edges with 4 La and 4 Ir, and corners with 8 La and 8 Ir (Ir–P–Ir 115 to 122°). Through its 2 As and 3 P, Ir3 shares faces with 5 La, edges with 4 Ir, and corners with 4 La and 8 Ir (Ir–As/P–Ir 122 to 123°).", "The formation energy is relative to double hcp La, fcc Ir, black As (not its usual form) and black P (measured enthalpies usually start from red P or else from white P, which lies higher).", "No lower state came from starting with parallel or opposed spins."]}, "run_times": {"relaxation_and_ground_state": ["The learned potential PET-MAD, first guess at the structure, which DFT may not use (10 atoms): 13 s on 4 vCPUs (AMD EPYC).", "Our DFT code, r²SCAN single point, 10 runs: from 10 s (10 atoms, 216 k-points, light settings) to 46 s (20 atoms, 98 k-points, spin-polarised, light settings) on 4 vCPUs (AMD EPYC), summing to 3.4 min.", "Our DFT code, r²SCAN single point, 2 runs (20 atoms, spin-polarised, light settings): 23 s (108 k-points) and 31 s (128 k-points) on 16 vCPUs (AMD EPYC).", "Our DFT code, r²SCAN relaxation (10 atoms, 256 k-points, 6 steps): 15 s on 16 vCPUs (AMD EPYC).", "Our DFT code, r²SCAN single point with band energies (10 atoms, 256 k-points, bands at 144 k-points): 14 s on 16 vCPUs (AMD EPYC).", "Our DFT code, r²SCAN single point with density of states (10 atoms, 147 k-points, 1,176-point k-mesh for the density of states): 22 s on 4 vCPUs (AMD EPYC).", "Our DFT code, r²SCAN+SOC single point with density of states (10 atoms, 147 k-points, 1,176-point k-mesh for the density of states): 33 s on 16 vCPUs (AMD EPYC).", "Together these used 47 vCPU-minutes."]}}